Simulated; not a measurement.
{"formula": "CaIn2Si2O8", "space_group": "P2_1/c", "property": "relaxed structure and formation energy", "method": {"name": "r²SCAN", "program": "dft", "known_error": "On oxides and halides in our tests, it missed measured formation enthalpies by 0.07 eV per atom and volumes by 1% on average. Its competing phases and elements may have used any of our builds. Put on one zero, their energies agreed within 0.13 meV per atom in nine of ten, but about one magnetic run in fifty ended in another state."}, "notes": ["DFT took every step of the relaxation. No distortion of lower symmetry was looked for, except any that an order of spins or orbitals brings, so the crystal may be unstable against one.", "The hull is built from a list of measured and predicted phases of these elements, in the same method. Most of those were relaxed by a learned potential and then loosely by DFT, which in a few left the potential's cell as it was.", "A label such as O1 counts that element's sites, in the structure's order.", "Our list of phases has no other structure of this formula, so none was compared.", "The gap in r²SCAN is typically 20 to 30% too narrow, by our tests."], "values": {"formation_energy_eV_per_atom": -2.605, "energy_above_hull_meV_per_atom": 83, "cohesive_energy_eV_per_atom": 5.6, "band_gap_eV": 3.49, "gap_is_direct": false, "least_direct_gap_eV": 3.5, "density_g_per_cm3": 4.01, "volume_Å3_per_atom": 14.45, "magnetic_order": "none", "dimensions_of_bonding": 3, "is_polar": false, "nearest_neighbours_Å": {"Si–O": 1.62, "In–O": 2.05, "Ca–O": 2.35}, "neighbours": {"Ca": "6 O (4 at 2.35 and 2 at 2.39 Å) [CaO₆ octahedron, angles 75 to 105°]", "In": "5 O at 2.05 to 2.31 Å", "Si": "4 O (1 at 1.62, 2 at 1.63 and 1 at 1.65 Å) [SiO₄ tetrahedron, angles 100 to 114°]", "O1, O2 and O4": "1 Si at 1.62 to 1.63 Å, 1 In at 2.05 to 2.12 Å and 1 Ca at 2.35 to 2.39 Å", "O3": "1 Si at 1.65 Å and 2 In at 2.08 and 2.31 Å"}, "shortest_distances_of_other_pairs_Å": {"In–Si": 2.87, "In–In": 3.38, "Ca–In": 3.42, "Ca–Si": 3.45}, "lowest_mixture_of_other_formulas": [{"formula": "Ca3In2Si3O12", "space_group": "Ia-3d", "share_of_atoms": 0.513, "formation_energy_eV_per_atom": -2.94, "structure_is_from": "the Materials Project"}, {"formula": "In2Si2O7", "space_group": "C2/m", "share_of_atoms": 0.423, "formation_energy_eV_per_atom": -2.511, "structure_is_from": "the Materials Project"}, {"formula": "In2O3", "space_group": "Ia-3", "share_of_atoms": 0.064, "formation_energy_eV_per_atom": -1.851, "structure_is_from": "the Materials Project"}], "energy_above_that_mixture_meV_per_atom": 83}, "structure": {"cell": {"a": 5.008, "b": 8.977, "c": 9.21, "beta": 114.87}, "sites": [["Ca", "2a", 0, 0, 0], ["In", "4e", 0.0616, 0.1099, 0.66], ["Si", "4e", 0.3578, 0.6722, 0.2427], ["O", "4e", 0.1861, 0.6698, 0.7136], ["O", "4e", 0.2564, 0.5516, 0.3426], ["O", "4e", 0.2606, 0.5823, 0.0714], ["O", "4e", 0.289, 0.1983, 0.1651]], "relaxed_in": "r²SCAN", "before_relaxation": {"source": "a calculated one from the Open Quantum Materials Database", "space_group": "P2_1", "cell": {"a": 4.677, "b": 8.77, "c": 8.663, "beta": 92.4}, "sites": [["Ca", "2a", 0.1579, 0, 0.2595], ["In", "2a", 0.0849, 0.5996, 0.3975], ["In", "2a", 0.4851, 0.3997, 0.0927], ["Si", "2a", 0.0452, 0.6689, 0.0261], ["Si", "2a", 0.3994, 0.3331, 0.4882], ["O", "2a", 0.107, 0.0921, 0.8236], ["O", "2a", 0.2048, 0.2108, 0.1032], ["O", "2a", 0.2245, 0.4594, 0.5877], ["O", "2a", 0.2338, 0.1734, 0.4551], ["O", "2a", 0.242, 0.8186, 0.0718], ["O", "2a", 0.2463, 0.5413, 0.9433], ["O", "2a", 0.2988, 0.8035, 0.4189], ["O", "2a", 0.4373, 0.4338, 0.3261]]}}, "notes_on_the_results": {"notes": ["The crystal's relaxation began in space group P2_1 with 26 atoms in the primitive cell, and ended within 0.03 Å of the higher symmetry of space group P2_1/c.", "Through its 6 O, Ca shares edges with 2 In, and corners with 2 In and 6 Si. Through its 5 O, In shares edges with 1 Ca, 1 In and 1 Si, and corners with 1 Ca and 3 Si. Through its 4 O, Si shares an edge with 1 In, and corners with 3 Ca and 3 In.", "Started from a learned potential's guess instead, DFT ends with 22 of the 26 atoms over 0.15 Å from the places that are given, by up to 0.87 Å for O, in a cell that is strained by up to 10%. That is 491 meV higher for all 26 atoms together, or 19 meV per atom.", "The formation energy is relative to fcc Ca, tetragonal In, diamond Si and O₂ molecules.", "No moments survive from a start with parallel spins.", "The band gap is indirect, from the zone-boundary point k = (0, 0.5, 0) to Γ. The least direct gap lies at Γ. Here k is in the reciprocal axes of the conventional cell."]}, "run_times": {"relaxation_and_ground_state": ["The learned potential PET-MAD, first guess at the structure, which DFT may not use (26 atoms): 21 s on 4 vCPUs (Intel Xeon).", "r²SCAN single point (26 atoms, 24 k-points, spin-polarised): 31 s on 4 vCPUs (AMD EPYC).", "r²SCAN single point, 2 runs (26 atoms): 17 s (36 k-points, spin-polarised) and 23 s (108 k-points) on 16 vCPUs.", "r²SCAN relaxation, 5 runs (26 atoms): from 12 s (20 k-points, 11 steps) to 35 s (24 k-points, 8 steps) on 16 vCPUs, summing to 1.8 min.", "r²SCAN single point with band energies, 2 runs (26 atoms, 36 k-points): 13 s (bands at 19 k-points) and 50 s (bands at 77 k-points) on 16 vCPUs (Intel Xeon).", "Together these used 60 vCPU-minutes."]}}